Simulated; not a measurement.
{"formula": "AgInW2O8", "space_group": "P2/c", "property": "lattice thermal conductivity", "of": {"temperature_K": 600}, "method": {"name": "the phonons' Boltzmann equation with three-phonon, four-phonon and isotope scattering, and wave-like tunnelling between branches, on forces from r²SCAN", "program": "The DFT code, phono3py 4.13 and FourPhonon 1.3, with our own scripts for the force constants", "known_error": "In our test of r²SCAN near 300 K on 7 crystals with such strongly damped phonons, it was typically a factor of 1.4 from the measured value, and mostly too low."}, "notes": ["The crystal is taken as perfectly ordered, and any mixing of its elements on one kind of site, as in a solid solution, would usually lower the conductivity, and greatly if their masses differ widely.", "The conductivity is a mean over directions, for the perfect lattice as it is at 0 K, whether or not that survives to this temperature.", "The force constants were fitted to the forces in 70 randomly displaced supercells, with Born charges found by perturbation theory with r²SCAN.", "The strongest bonds set the cubic forces' share, which says little of a loosely held atom.", "The carriers' medians are weighted by the heat that each mode carries, and that of the free path needn't be the product of the other two. These medians follow whichever modes still carry the heat, so more scattering can raise them.", "Branches are counted from the lowest at each wavevector.", "The phonons' mesh has 315 wavevectors, and a listed mode's share of the heat is that of all its equivalent wavevectors together. The modes nearest Γ also stand for the longer waves that the mesh misses, so their shares, and those of the lowest frequencies, depend on the mesh. The four-phonon rates are sampled at random, so the lifetime and share of a mode that is scattered mostly that way can be far off.", "Tunnelling between branches is in the conductivity, and is left out of the shares of the heat and of the medians.", "The grains' walls are taken to scatter every phonon. The values by axis within one grain have the bulk crystal's tunnelling.", "Wavevectors q are in the reciprocal axes of the conventional cell.", "The values leave out spin–orbit coupling.", "The remaining notes are on the crystal's structure and ground state.", "r²SCAN puts Cu's and Ag's filled d levels too high, so such a compound's gap is typically 0.8 to 1.5 eV too narrow, and can close."], "caution": "Some of these results are doubtful; see the notes after them.", "values": {"conductivity_W_per_m_K": 1.4, "conductivity_by_axis_W_per_m_K": {"a": 1.0, "b": 1.2, "c": 2.0}, "isotopically_pure_conductivity_W_per_m_K": 1.4, "conductivity_in_100_nm_grains_W_per_m_K": 1.3, "conductivity_by_axis_within_one_100_nm_grain_W_per_m_K": {"a": 0.97, "b": 1.2, "c": 1.9}, "frequency_below_which_heat_is_carried_in_100_nm_grains_cm-1": {"50%": 62, "90%": 448}, "percent_of_heat_by_the_lowest_three_branches_in_100_nm_grains": 48, "lattice_thermal_diffusivity_mm2_per_s": 0.47, "isochoric_heat_capacity_MJ_per_m3_K": 3.02, "heat_carriers": {"median_free_path_nm": 3.9, "median_speed_km_per_s": 1.8, "median_lifetime_ps": 2.3, "percent_of_heat_capacity_that_carries_half_the_heat": 1.7}, "frequency_below_which_heat_is_carried_cm-1": {"50%": 54, "90%": 404}, "percent_of_heat_by_frequency_cm-1": {"0 to 100": 69, "100 to 200": 12, "200 to 300": 5, "300 to 400": 4, "400 to 500": 2, "500 to 600": 1, "600 to 700": 3, "over 700": 4}, "percent_of_heat_by_branch": {"1": 16, "2": 19, "3": 17, "4": 4, "5": 3, "6": 2, "7 to 72": 39}, "modes_that_carry_the_most_heat": [{"branch": 3, "at": "q = (0, 0, 1/9)", "equivalent_wavevectors": 2, "frequency_cm-1": 38, "speed_km_per_s": 4.9, "lifetime_ps": 11, "percent_of_heat": 4.7}, {"branch": 3, "at": "q = (0, 1/7, 0)", "equivalent_wavevectors": 2, "frequency_cm-1": 34, "speed_km_per_s": 4.0, "lifetime_ps": 7.2, "percent_of_heat": 2.4}, {"branch": 2, "at": "q = (0, 0, 1/9)", "equivalent_wavevectors": 2, "frequency_cm-1": 20, "speed_km_per_s": 2.6, "lifetime_ps": 18, "percent_of_heat": 2.3}, {"branch": 3, "at": "q = (0, 1/7, 1/9)", "equivalent_wavevectors": 4, "frequency_cm-1": 50, "speed_km_per_s": 4.0, "lifetime_ps": 3.8, "percent_of_heat": 1.9}, {"branch": 3, "at": "q = (1/5, 0, 0)", "equivalent_wavevectors": 2, "frequency_cm-1": 28, "speed_km_per_s": 4.2, "lifetime_ps": 7.2, "percent_of_heat": 1.9}, {"branch": 2, "at": "q = (0, 1/7, 0)", "equivalent_wavevectors": 2, "frequency_cm-1": 22, "speed_km_per_s": 2.6, "lifetime_ps": 12, "percent_of_heat": 1.7}, {"branch": 2, "at": "q = (1/5, 1/7, 0)", "equivalent_wavevectors": 4, "frequency_cm-1": 25, "speed_km_per_s": 2.5, "lifetime_ps": 7.1, "percent_of_heat": 1.5}, {"branch": 2, "at": "q = (0, 1/7, 1/9)", "equivalent_wavevectors": 4, "frequency_cm-1": 27, "speed_km_per_s": 2.5, "lifetime_ps": 6.2, "percent_of_heat": 1.3}], "heat_capacity_weighted_anharmonic_linewidth_percent_of_frequency": 5.0, "cubic_forces_at_classical_thermal_displacements_percent_of_harmonic": 20, "four_phonon_percent_of_heat_carrying_phonons_scattering": 16, "tunnelling_percent_of_conductivity": 38}, "structure": {"cell": {"a": 10.271, "b": 5.84, "c": 5.039, "beta": 90.84}, "sites": [["Ag", "2e", 0, 0.186, 0.25], ["In", "2f", 0.5, 0.1858, 0.25], ["W", "4g", 0.2597, 0.3223, 0.7549], ["O", "4g", 0.1476, 0.1319, 0.6197], ["O", "4g", 0.1714, 0.4051, 0.0622], ["O", "4g", 0.369, 0.3961, 0.4514], ["O", "4g", 0.3847, 0.1234, 0.8963]], "relaxed_in": "r²SCAN", "starting_structure": "a calculated one from the Materials Project"}, "ground_state": {"method": "r²SCAN", "program": "dft", "energy_above_hull_meV_per_atom": 0, "magnetic_order": "none"}, "notes_on_the_results": {"notes": ["The conductivity would be 14% higher without four-phonon scattering, and unchanged in the relaxation-time approximation.", "Our own correction for the longest sound waves, which phono3py's mesh samples poorly, gives 8% of the conductivity.", "Tunnelling isn't calculated again for the mean values without four-phonon scattering, with one isotope of each element and in grains, but is held at 0.54 W/(m K).", "By the fitted force constants, the lowest optical mode at Γ is 60 cm⁻¹, moving the atoms mostly along b, with 70% of its kinetic energy on W and 24% on O; and the lowest mode of the waves that double the cell, at q = (1/2, 0, 0), is 24 cm⁻¹, moving the atoms mostly along c, with 58% of its kinetic energy on W, 20% on In and 20% on O. Under 40 cm⁻¹ the fit can be off by tens of cm⁻¹, and can hide a weak instability.", "At 600 K its phonons are strongly damped. Heat then also shifts their frequencies, which is left out, and can change the value by a third or more.", "A separate calculation of its harmonic spectrum, by frozen waves, found no imaginary mode at its own wavevectors."]}, "run_times": {"this_property": ["Drawing of randomly displaced supercells: 2 s on 4 vCPUs (Intel Xeon).", "r²SCAN single point, 72 runs: from 12 s (96 atoms, 3 k-points) to 36 s (120 atoms, 6 k-points) on 16 vCPUs (AMD EPYC), summing to 25 min.", "r²SCAN single point, 2 runs (96 atoms, 2 k-points): 24 to 25 s each on 4 vCPUs (AMD EPYC).", "r²SCAN DFPT permittivity and Born charges with their ground state (24 atoms, 48 k-points, further k-points of its own for the field's response): 35 s on 16 vCPUs (AMD EPYC).", "phono3py and FourPhonon, phonon Boltzmann transport with three-phonon scattering and randomly sampled four-phonon processes, after a fit of force constants to given forces (24 atoms, 315 three-phonon q-points): 8.9 min on 16 vCPUs (AMD EPYC).", "Together these used 9.1 vCPU-hours."]}}